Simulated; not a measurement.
{"step": "Hf(CH3O)(MeCp)2(NH)* → Hf(CH3O)(MeCp)2N* + H*", "abbreviations": {"MeCp": "methylcyclopentadienyl, C6H7"}, "face": "HfN(100)", "about": "Part of a network of reactions for the thermal atomic layer deposition of HfN on itself. The slab was cut from the crystal at rev-vdW-DF2's lattice (a = 4.529 Å), and is 6.9 Å thick, with its lowest 50% of atoms held and Hf and N outermost. In rev-vdW-DF2 it had the lowest surface energy of 6 endings with the film's own formula, of 6 low-index faces that aren't polar, each in its smallest cell. In rev-vdW-DF2's tests of this slab with Cl, CO and an adatom, a finer k-mesh than the energies' moved an energy of adsorption by up to 0.02 eV (1.1%), a wider cell (where the site was the same) by 0.01 eV (0.6%), and more held layers by 0.07 eV (3.0%), where the percentages are of those energies' mean size. Its low work function can bring the program's warning of density in the vacuum, but 7.5 Å more vacuum moved the energies of NH₃, NH₂ and Br by at most 0.001 eV (0.1% of their binding). Vibrations are taken on a rigid slab, so by the reduced mass the stretch of a bond to one of its N, other than H's, can be a quarter or more too low.", "method": "Plane-wave PAW DFT in our DFT code. rev-vdW-DF2 made the structures and vibrations, from starts that learned potentials proposed, and r²SCAN+rVV10, optB88-vdW and RPBE are single points on those structures. optB88-vdW is close kin to rev-vdW-DF2, so their agreement shows little, and RPBE has no dispersion, so it binds large fragments too weakly. A star marks what is adsorbed. Each fragment is alone in its cell on a clean face, where a film that grows is crowded and rough. Energies are electronic, with no zero-point energy unless they say so. The slab is Hf60N60, with its lowest 60 atoms held, in a cell of 1.54 nm² by 27.5 Å, with a dipole correction. Its k-mesh is 2×2 shifted for structures and 3×3 shifted for energies, which are extrapolated from a Gaussian smearing of 0.2 eV. Each energy had a search for lower electronic states. rev-vdW-DF2's also tested for a magnet, and the other methods have spin only where it found one. Wavenumbers are with the slab held still, so by the reduced mass the stretch of a bond to one of its atoms is too low, by up to about half where that atom is much the lighter. Reactants and products are each at their lowest found, and apart, from runs that aren't among those timed here. Atoms count as bonded within 1.22 times the sum of their covalent radii plus 0.1 Å, and hollows of different stacking aren't told apart.", "search": "The learned potential PET-MAD began 18 scans and 40 guesses with the bonds half made, and refined the lowest, which it also tried at 24 other places. Another learned potential climbed from 32 copies of the lowest tops. DFT tried 4 of the lowest paths, and a lower one may exist. Moves between sites and conformers are taken to be faster than the step. One calculator jumped between all these structures, which is the likely cause of any warning on its trajectory's energy.", "known_errors": ["Against 15 barriers of small molecules on Ru, Rh, Ir and NiAl, derived from measurements (three are those of functionals that match molecular beams, one of them RPBE), the mean absolute error was 0.41 eV (46% of the mean size) in rev-vdW-DF2, 0.50 (55%) in r²SCAN+rVV10, 0.35 (39%) in optB88-vdW and 0.16 (18%) in RPBE. On average rev-vdW-DF2 put the 7 from the gas 0.56 eV (77%) too low, the 5 splittings on the surface 0.29 eV (31%) too low and the 3 recombinations 0.28 eV (22%) too high. In rev-vdW-DF2, 29 differences between them of over 0.2 eV (0.87 on average) were 58% off, and 86% had the right sign. So rev-vdW-DF2 missed our pass mark (0.2 eV and 25%, with differences under 50% off and 85% right in sign). RPBE met it. Trends between faces are barely tested. No measured case had a halogen, a precursor or a large ligand, or was on Mo or a silicide.", "In all 26 whole reactions that were checked against tabulated enthalpies (of metal halides, carbonyls and RuO₄), all four methods put the way from the gaseous precursor to the film too far uphill, by a mean 1.6 to 1.9 eV a molecule (47% to 57% of the mean size). Their spread doesn't show this error, and how it's shared among the steps is unknown.", "A random 162 steps were searched again on PET-MAD alone, about three times as hard and from another seed. In rev-vdW-DF2 its top was over 0.1 eV lower (about 14% of a typical barrier) in 24, and that much higher in 11. Only 10 of the lower ones were converged saddles that lead to the products, and those were at most 0.5 eV lower.", "As a test of the program alone, VASP made r²SCAN+rVV10 single points on the same structures for 1099 steps of smaller fragments without spin. Its barriers differed from our DFT code's by a mean 0.004 eV (0.6% of their mean size), and by at most 0.03."], "outcome": "The top is a saddle that was converged on DFT's forces, with a negative curvature along its mode. DFT relaxations from its two sides gave the structures before and after it. Those could stop at 0.05 eV/Å, so either may be a shelf and no true minimum.", "in_rev-vdW-DF2": {"apart": {"Hf(CH3O)(MeCp)2(NH)*": "Hf to 4 Hf and 1 N; C to 1 Hf (×2); O to 1 Hf; N to 1 Hf", "Hf(CH3O)(MeCp)2N*": "Hf to 1 Hf; O to 1 Hf; N to 1 Hf", "H*": "H to 1 Hf"}, "along_the_path": {"before": {"eV_against_the_top_on_the_structures_mesh": -1.33, "parting_N33–H34_Å": 1.03, "bonded": "Hf to 1 Hf; O to 1 Hf; N to 1 Hf"}, "top": {"eV_against_the_top_on_the_structures_mesh": 0.0, "parting_N33–H34_Å": 1.51, "bonded": "Hf to 1 Hf; O to 1 Hf; N to 1 Hf; H to 1 Hf"}, "after": {"eV_against_the_top_on_the_structures_mesh": -1.35, "parting_N33–H34_Å": 3.64, "bonded": "Hf to 1 Hf; O to 1 Hf; N to 1 Hf; H to 1 Hf"}}, "at_the_top": {"bonds_to_the_slab_Å": {"Hf1–Hf(s)": [3.7], "O32–Hf(s)": [2.25], "N33–Hf(s)": [2.0], "H34–Hf(s)": [2.03]}, "own_bonds_Å": {"Hf1–C6": 2.66, "C2–C6": 1.5, "Hf1–C7": 2.6, "C6–C7": 1.42, "Hf1–C9": 2.51, "C7–C9": 1.43, "Hf1–C11": 2.5, "C9–C11": 1.42, "Hf1–C13": 2.56, "C6–C13": 1.42, "C11–C13": 1.42, "Hf1–C19": 2.62, "C15–C19": 1.49, "Hf1–C20": 2.53, "C19–C20": 1.43, "Hf1–C22": 2.56, "C20–C22": 1.42, "Hf1–C24": 2.59, "C22–C24": 1.41, "Hf1–C26": 2.61, "C19–C26": 1.41, "C24–C26": 1.42, "Hf1–O32": 2.15, "C28–O32": 1.43, "Hf1–N33": 1.97}, "bader_charge_e": -1.26, "bader_charges_e": {"Hf1": 2.17, "C2": 0.02, "C6": -0.1, "C7": -0.16, "C9": -0.17, "C11": -0.14, "C13": -0.17, "C15": -0.02, "C19": -0.08, "C20": -0.17, "C22": -0.14, "C24": -0.15, "C26": -0.14, "C28": 0.5, "O32": -1.21, "N33": -1.35}, "work_function_eV": {"clean": 2.87, "with_it": 2.65}, "largest_move_of_a_slab_atom_Å": 0.44, "wavenumbers_cm-1": "1363i 37 42 46 56 72 78 92 111 136 140 173 185 193 196 210 215 240 244 260 261 269 297 313 325 329 335 341 399 443 595 597 601 603 628 634 742 752 773 776 792 799 803 819 842 843 866 873 927 931 960 962 1001 1012 1018 1022 1036 1038 1039 1065 1068 1119 1140 1213 1217 1220 1228 1231 1320 1351 1352 1358 1384 1388 1394 1399 1400 1419 1422 1428 1445 1450 1477 1485 1487 2814 2828 2889 2899 2922 2960 2966 2982 3005 3062 3072 3112 3123 3135 3139 3149 3158"}}, "notes": ["Whatever has over nine atoms other than H is in a wider cell than the rest. Each energy is taken against its own cell's clean slab."], "run_times": ["a search for a fragment's poses with the learned potential PET-MAD (154 atoms): 2,157 s on 16 vCPUs (Intel Xeon).", "a search for a step's saddles with the learned potential PET-MAD (154 atoms): 1,296 s on 16 vCPUs (AMD EPYC).", "rev-vdW-DF2 search for a saddle and its ends in our DFT code, with the learned potential PET-MAD choosing the steps, 2 runs (154 atoms): 2,579 to 3,635 s each on 16 vCPUs (AMD EPYC).", "rev-vdW-DF2 relaxation of a slab in our DFT code (120 atoms): 125 s on 16 vCPUs (AMD EPYC).", "a run of our DFT code that needed more memory, 2 runs (120 to 154 atoms): 345 to 378 s each on 16 vCPUs (AMD EPYC).", "rev-vdW-DF2 single point on a slab in our DFT code, with a search for lower electronic states, 2 runs (120 to 154 atoms): 601 to 1,102 s each on 32 vCPUs (AMD EPYC, Intel Xeon).", "r²SCAN+rVV10 single point on a slab in our DFT code, with a search for lower electronic states, 2 runs (120 to 154 atoms): 490 to 994 s each on 16 vCPUs (AMD EPYC, Intel Xeon).", "optB88-vdW single point on a slab in our DFT code, with a search for lower electronic states, 2 runs (120 to 154 atoms): 323 to 424 s each on 16 vCPUs (Intel Xeon).", "RPBE single point on a slab in our DFT code, with a search for lower electronic states, 2 runs (120 to 154 atoms): 215 to 226 s each on 16 vCPUs (AMD EPYC, Intel Xeon).", "rev-vdW-DF2 single point on a slab in our DFT code, with a search for lower electronic states (120 atoms): 122 s on 16 vCPUs (AMD EPYC).", "searches for saddles and their ends with a learned potential, and not DFT (154 atoms): 30 s on one shared H100.", "rev-vdW-DF2 force constants of an adsorbate by finite differences in our DFT code, 6 runs (154 atoms): 1,579 to 2,710 s each on 16 vCPUs (AMD EPYC, Intel Xeon)."]}